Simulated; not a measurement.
{"formula": "MgGe2O5", "space_group": "P-1", "property": "point defect", "of": {"defect": "interstitial Ge"}, "method": {"name": "r²SCAN supercell at one k-point, searched from several starting structures in PBEsol, relaxed in VASP, given its energies by single points in our DFT code, corrected for its size, and set against HSE06's band edges", "program": "VASP 6.6.1 for the supercells' structures, with our DFT code for their energies, our DFT code for the band edges and the permittivity, and pydefect 0.10.1 for the correction", "known_error": "This sort of defect wasn't checked systematically, but donors' levels deeper than 0.1 eV were 0.4 eV from measured ones on average, and anion vacancies' 0.6 eV; formation energies were 0.5 eV off for Schottky and Frenkel pairs, nearly all in halides, and a like calculation of neutral oxygen vacancies was 0.8 eV off. All those tests but the oxygen vacancies' had VASP's energies for the supercells, and not our DFT code's. The cells weren't relaxed again in our DFT code, which would usually change the energies only slightly."}, "notes": ["Charges from +4 to 0 were calculated, in a supercell of 80 atoms whose images lie 9.6 Å apart. There, at one mean-value k-point, away from Γ, VASP relaxed 19 defect structures with PBEsol, and then, with r²SCAN, the best at each charge that the defect held. A relaxation stops, often at its first step in the second functional, once it is predicted to gain under 4 meV more in the first or 8 meV in the second, and that gain is counted. One that runs out of steps may have up to 50 meV left. The size correction (after Kumagai and Oba) uses a static permittivity of 10.5 to 12.9 by axis.", "The remaining notes are on the crystal's structure and ground state.", "The gap in r²SCAN is typically 20 to 30% too narrow, by our tests."], "caution": "Some of these results are doubtful; see the notes after them.", "structure": {"cell": {"a": 5.081, "b": 5.491, "c": 6.727, "alpha": 105.87, "beta": 97.64, "gamma": 111.55}, "sites": [["Mg", "2i", 0.3628, 0.7321, 0.2604], ["Ge", "1a", 0, 0, 0], ["Ge", "1b", 0, 0, 0.5], ["Ge", "2i", 0.3083, 0.678, 0.7593], ["O", "2i", 0.0087, 0.356, 0.1507], ["O", "2i", 0.1215, 0.9542, 0.2504], ["O", "2i", 0.2847, 0.8559, 0.5776], ["O", "2i", 0.3122, 0.359, 0.6218], ["O", "2i", 0.408, 0.1965, 0.0045]], "relaxed_in": "r²SCAN", "starting_structure": "a guess, made by putting other elements into another crystal's structure, and relaxing or resizing it with learned potentials"}, "values": {"host_band_gap_eV": 4.66, "stable_charges": null, "transition_levels": [{"charges": "+4/+3", "above_valence_band_eV": null, "below_conduction_band_eV": null}, {"charges": "+3/+2", "above_valence_band_eV": null, "below_conduction_band_eV": null}, {"charges": "+2/0", "above_valence_band_eV": null, "below_conduction_band_eV": null}], "formation_energy_with_fermi_level_at_valence_band_top_eV": {"+4": -6.73, "+3": null, "+2": -0.85, "+1": null, "0": 6.12}, "formation_energy_with_fermi_level_in_mid_gap_eV": null, "growth_for_these_energies": {"favours_the_defect": "most", "chemical_potentials_from_elements_at_0_K_eV": {"Ge": 0.0}, "in_equilibrium_with": ["the phases into which the crystal would decompose, in its place", "elemental Ge"]}, "opposite_growth": {"chemical_potentials_from_elements_at_0_K_eV": {"Ge": -3.25}, "in_equilibrium_with": ["the phases into which the crystal would decompose, in its place", "O₂ gas at 1000 K and 1 bar", "solid GeO₂ from the Materials Project"], "adds_to_formation_energy_eV": 3.25}, "unpaired_electrons": {"+4": 0, "+3": 1, "+2": 0, "0": 0}}, "ground_state": {"method": "r²SCAN", "program": "our DFT code", "energy_above_hull_meV_per_atom": 33, "magnetic_order": "none"}, "notes_on_the_results": {"notes": ["Aligned by the mean electrostatic potential, HSE06's valence-band top lies 0.89 eV below r²SCAN's, and its conduction-band bottom 0.30 eV above r²SCAN's, whose gap is 3.48 eV with the supercell's settings. Unless it is said below, a deep level stays put while those edges move, so its depth changes by that edge's shift.", "The formation energies and levels are from single points in our DFT code with r²SCAN, at the same k-point, on the structures that VASP relaxed: the perfect cell's and the defect's at charges of +4, +3, +2, +1 and 0, and also as the trapped electron distorts it. The elements' energies are our DFT code's too, as the chemical potentials are. The structures, the spins, the orbitals that decide which states count and the relaxation that follows a capture are VASP's. So are r²SCAN's own gap and band edges above.", "A charge between +2 and 0 may be stable too.", "At a charge of +2, it has 3 O at 1.83 to 1.95 Å. At a charge of +4, it has 6 O at 1.86 to 1.92 Å. At a charge of 0, it has 3 O at 1.89 to 1.99 Å and 1 Ge at 2.28 Å. At a charge of +3 the defect has the localised electron. 39% of its orbital is on one Ge, with 38% in all on four O nearby. The Ge's 6 bonds to O, of 1.75 to 2.28 Å, lengthen by between 0.03 and 0.36 Å. The Ge moves 0.19 Å relative to those neighbours.", "These energies put the crystal 33 meV per atom above its competing phases of other formulas, so it is taken as level with them, which narrows the chemical potentials' range or fixes them.", "The following capture's numbers are only for information, and aren't settled, since the energy of one of its two charges isn't. At a charge of +3 the defect can capture a hole from the valence-band top, which frees 2.92 eV. The atoms then move, by 2.9 amu^½ Å in mass-weighted distance, and give 1.58 eV to phonons, so the emission peaks at 1.34 eV. Of that relaxation, 0.32 eV is the correction for the cell's size, mostly for the ions' polarisation beyond it. The motion and its forces are only those within the cell. By the forces that set off that motion, the phonons' mean energy is 67 meV, and so the Huang–Rhys factor is 24. That makes the band 0.77 eV wide at half its height in the cold, and 0.83 eV at 300 K. The two states' parabolas cross 0.28 eV up, which is the classical barrier to capture without light. Any error in HSE06's gap passes into these energies.", "No run was made at a negative charge, since the search stops where PBEsol shows no level of the defect's own for more electrons, so such a state isn't ruled out.", "At a charge of +3 the electron is loosely trapped. In our tests such ones came out up to 1.1 eV deeper than in HSE06, so that charge's energy and levels aren't settled. That charge may be the lowest in mid-gap, so the energy there isn't settled.", "These numbers aren't settled, and are only for information. With the Fermi level at the valence-band top, the formation energy came out at −3.81 eV at a charge of +3. A localised carrier's energy is from an orbital of the distorted cell without it, and moves with its band edge from r²SCAN to HSE06. Counted from the valence-band top, the runs put the level (+4/+3) at 2.92 eV and the level (+3/+2) at 2.96 eV.", "O₂ is taken as no richer than at 1000 K and 1 bar, and all else is at 0 K. With the Fermi level near enough to the valence-band top its energy is below zero, so it would form until it had pushed the Fermi level back.", "The size correction reaches 3.4 eV, so the energy at a charge of +4 is less sure. Only its likeliest places were calculated, so a lower one may have been missed. Only the nearest neighbours are listed, so longer bonds may be left out. HSE06 often makes so wide a gap too narrow, by a few tenths of an eV or, in the widest, by over 2 eV, so levels may lie further from one edge or both than is given, and one just inside the true gap may be missed. The edges' error also passes into the formation energies of charged states, and of those with a shallow or localised carrier.", "At some charges this defect may be lower with a carrier that traps itself beside it, since such a trap wasn't sought at every charge. So the values that this is likeliest to change aren't given, and the others are for the structures that were found.", "The remaining notes are on the crystal's structure and ground state.", "Learned potentials relaxed some other structures of this formula and put them higher, and DFT didn't calculate them, so one may still be lower."]}, "run_times": {"this_property": ["Our DFT code, r²SCAN single point (16 atoms, 60 k-points): 7 s on 4 vCPUs (AMD EPYC).", "Our DFT code, HSE06 single point with band energies (16 atoms, 48 k-points, bands at 1 k-point): 63 s on 16 vCPUs (AMD EPYC).", "Our DFT code, r²SCAN single point with band energies (16 atoms, 120 k-points, bands at 4 k-points): 7 s on 16 vCPUs (AMD EPYC).", "Our DFT code, r²SCAN DFPT Γ-point phonons, permittivity and Born charges with their ground state (16 atoms, 60 k-points, further k-points of its own for the field's response): 37 s on 16 vCPUs (AMD EPYC).", "pydefect, finite-size charge corrections, 27 runs: 2 to 5 s each on 4 vCPUs (AMD EPYC), summing to 76 s.", "Our DFT code, r²SCAN single point, 7 runs (1 k-point): from 15 s (80 atoms) to 69 s (81 atoms, spin-polarised, charged cell) on 4 vCPUs (Intel Xeon), summing to 3.7 min.", "Our DFT code, r²SCAN single point with band energies (16 atoms, 120 k-points, bands at 15 k-points): 75 s on 4 vCPUs (Intel Xeon).", "Its runs, timed or not, include those on the perfect crystal, and any on an element, but not those behind its hull of competing phases."]}}